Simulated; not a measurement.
{"formula": "SmCo2B2", "space_group": "I4/mmm", "property": "orbital make-up of the electronic states", "method": {"name": "r²SCAN, with Löwdin's projections of the states", "program": "our DFT code", "known_error": "In our tests on 61 crystals, our DFT code and VASP agreed within 0.05 eV on a centre and 1 point on a share nine times in ten, but another choice of orbitals often changes a share by 10 to 60% of itself, and typically moves a centre by 0.1 eV, or by 0.3 for an early metal's d and 0.7 for a metal's p."}, "notes": ["Our DFT code projects the states on free atoms' orbitals, made orthogonal by Löwdin's method, and our own script averages over energy, so counts and shares are approximate.", "A shell's centre is the mean energy of the middle 80% of its filled states, over all its element's atoms, and its marks are the means around their 10% and 90% points. Its count includes its share of the bonds, so a formally empty shell has one too.", "Energies are from the Fermi level, and states are counted down to −12 eV, or −17 for Sm 5d and B 2p. A shell may have gaps between its marks, so its centre is a mean and needn't be a level. Weight in a distant band can pull a mark far out, and the centre too.", "Densities of states are of both spins, and are converged to about 5%, except beside narrow peaks and in dips. Those at the Fermi level are averaged over about 0.1 eV, so beside a steep edge they take in its tail.", "The rest of the states lies in shells that aren't named, such as most elements' outer s, or in no orbital, as between the atoms. Most metals' empty p shells aren't projected on, so their neighbours' counts and shares take in part of that weight.", "The d shell of Sm is wide enough to take in part of the neighbours' states, so its weight in the filled states and at the Fermi level can be too high.", "The remaining notes are on the crystal's structure and ground state.", "Sm is calculated as trivalent, with its 4f electrons held in the core, so their moment and levels are left out. Its PAW file is pslibrary's, regenerated with an added f projector that was set by agreement with VASP."], "caution": "The crystal's structure or ground state is in some doubt; see the notes after the results.", "structure": {"cell": {"a": 3.552, "c": 9.713}, "sites": [["Sm", "2a", 0, 0, 0], ["Co", "4d", 0, 0.5, 0.25], ["B", "4e", 0, 0, 0.3392]], "relaxed_in": "r²SCAN", "starting_structure": "a calculated one from the Materials Project"}, "values": {"filled_shells": {"Sm 5d": {"electrons_per_atom": 2.1, "centre_eV": -3.08, "lower_mark_eV": -7.8, "upper_mark_eV": -0.5}, "Co 3d": {"electrons_per_atom": 7.8, "centre_eV": -2.39, "lower_mark_eV": -4.6, "upper_mark_eV": -0.9}, "B 2p": {"electrons_per_atom": 2.5, "centre_eV": -3.45, "lower_mark_eV": -5.6, "upper_mark_eV": -1.5}}, "states_at_the_fermi_level_per_eV_per_atom": 0.33, "mean_states_per_eV_per_atom_in_ranges_from_the_fermi_level": {"−1.5 to 0 eV": 0.77, "−0.3 to 0 eV": 0.4, "0 to 0.3 eV": 0.3, "0 to 1.5 eV": 0.54}, "shares_at_the_fermi_level_percent": {"Co 3d": 46, "Sm 5d": 29, "B 2p": 18, "the rest": 7}, "states_at_the_fermi_level_per_eV_per_atom_of_its_element": {"Sm 5d": 0.48, "Co 3d": 0.38, "B 2p": 0.15}}, "ground_state": {"method": "r²SCAN", "program": "our DFT code", "energy_above_hull_meV_per_atom": 0, "magnetic_order_without_4f_moments": "none"}, "notes_on_the_results": {"notes": ["Within 1.5 eV of the Fermi level the density of states, per eV and atom and averaged over about 0.1 eV, is highest (1.56) at −1.00 eV. It stays above half of that from −1.88 to −0.83 eV, which reaches beyond those 1.5 eV. Within 1.5 eV of the Fermi level it is lowest (0.29) at +0.20 eV.", "The remaining notes are on the crystal's structure and ground state.", "Learned potentials relaxed some other structures of this formula and put them higher, and DFT didn't calculate them, so one may still be lower."]}, "run_times": {"this_property": ["Our DFT code, r²SCAN single point with density of states (5 atoms, 11×11×11 k-mesh, 20×20×20 k-mesh for the density of states): 28 s on 4 vCPUs (AMD EPYC)."]}}